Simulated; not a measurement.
{"formula": "Bi2S3", "space_group": "C2/m", "property": "band gap", "method": {"name": "HSE06, without phonons or spin–orbit coupling, but for the values that name the coupling", "program": "dft", "known_error": "In our tests on 56 compounds of Tl, Pb or Bi, HSE06 without spin–orbit coupling missed the measured gap by 0.5 eV on average, and was usually too wide."}, "notes": ["The change that spin–orbit coupling makes to the gap is from HSE06 made self-consistent with it.", "The gap with the coupling is the one to compare with measurement.", "In our tests on 16 gaps under 4 eV, HSE06 with the coupling was 0.2 eV narrower than measured on average, and it can be 1 eV narrower in an ionic crystal.", "Coordinates of k are in the reciprocal axes of the conventional cell.", "The remaining notes are on the crystal's structure and ground state.", "The ground state's two gaps alone don't show whether spin–orbit coupling has inverted the bands."], "values": {"band_gap_eV": 1.17, "gap_type": "indirect", "valence_top_at": "Γ", "conduction_bottom_at": "zone-boundary point k = (1, 0, 0)", "least_direct_gap_eV": 1.29, "least_direct_gap_at": "zone-boundary point k = (1, 0, 0)", "band_gap_with_spin_orbit_eV": 0.62, "least_direct_gap_with_spin_orbit_eV": 0.74}, "measured": ["Measured on Bi2S3 (orthorhombic, Pnma): band gap 1.25 eV.", "Measured on Bi2S3 (Pnma): band gap 1.3 eV (direct).", "Measured on Bi2S3 (Pnma): band gap 1.29 eV (powder, diffuse reflectance).", "Measured on Bi2S3 (Pnma): smallest direct gap 1.7 eV (electrodeposited film)."], "structure": {"cell": {"a": 17.387, "b": 4.026, "c": 11.217, "beta": 95.25}, "sites": [["Bi", "4i", 0.1507, 0, 0.467], ["Bi", "4i", 0.1637, 0, 0.0784], ["Bi", "4i", 0.4804, 0, 0.202], ["S", "2a", 0, 0, 0], ["S", "4i", 0.0321, 0, 0.6459], ["S", "4i", 0.2947, 0, 0.3913], ["S", "4i", 0.3234, 0, 0.0865], ["S", "4i", 0.3633, 0, 0.7447]], "relaxed_in": "r²SCAN+rVV10", "starting_structure": "a calculated one from the Alexandria database"}, "ground_state": {"method": "r²SCAN+rVV10", "program": "dft", "energy_above_hull_meV_per_atom": 32, "band_gap_eV": 0.89, "band_gap_with_spin_orbit_eV": 0.39, "magnetic_order": "none"}, "notes_on_the_results": {"notes": ["The remaining notes are on the crystal's structure and ground state.", "The crystal lies 32 meV per atom above another structure of this formula, a measured one (COD 9003474) in space group Pnma."]}, "run_times": {"this_property": ["HSE06 single point with band energies (15 atoms, 60 k-points, bands at 3 k-points): 34 s on 32 vCPUs (AMD EPYC).", "HSE06 single point with band energies, 2 runs (15 atoms, bands at 4 k-points): 21 s (15 k-points) and 30 s (25 k-points) on 16 vCPUs (AMD EPYC).", "HSE06+SOC single point with band energies (15 atoms, 25 k-points, bands at 1 k-point): 2.2 min on 32 vCPUs (AMD EPYC).", "Together these used 1.7 vCPU-hours."]}}